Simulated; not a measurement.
{"formula": "Rb2PoI6", "space_group": "I4/m", "property": "Bader charges", "method": {"name": "r²SCAN+rVV10, with Bader's analysis of the density", "program": "our DFT code", "known_error": "In our tests on over 100 crystals, our DFT code's and VASP's mean charges of an element differed by 0.01 e in the median, and by about 0.3 e at most, in perchlorates, where our DFT code's match a calculation with all the electrons."}, "notes": ["A Bader charge is not an oxidation state: in a salt it's usually smaller, and in an alloy it also counts how the atoms share the space.", "Our own script averages the atoms' charges, and gives any maximum of the density on a bond between two like atoms of a non-metal or metalloid to those atoms.", "The values leave out spin–orbit coupling.", "The remaining notes are on the crystal's structure and ground state.", "Nearly all the compounds of Po from which the hull is built are copies of like elements' compounds, so a missing competing phase is likelier than usual.", "Without spin–orbit coupling, the gap in r²SCAN+rVV10 of a compound of Pb, Bi or Po can be far wider than the real one, as it is in PbTe and Bi₂Te₃.", "With spin–orbit coupling a gap in r²SCAN+rVV10 is usually too narrow, so it needn't be nearer the real one than the gap without."], "values": {"mean_charges_e": {"Rb": 0.86, "Po": 1.16, "I": -0.48}, "mean_basin_volumes_Å3": {"Rb": 31.8, "Po": 24.0, "I": 51.0}}, "structure": {"cell": {"a": 8.006, "c": 12.275}, "sites": [["Rb", "4d", 0, 0.5, 0.25], ["Po", "2a", 0, 0, 0], ["I", "4e", 0, 0, 0.2453], ["I", "8h", 0.2027, 0.3154, 0]], "relaxed_in": "r²SCAN+rVV10", "starting_structure": "a guess, made by putting other elements into another crystal's structure, with its cell estimated from like compounds, by learned potentials and a fit to DFT's volumes"}, "ground_state": {"method": "r²SCAN+rVV10", "program": "our DFT code", "energy_above_hull_meV_per_atom": 0, "magnetic_order": "none"}, "run_times": {"this_property": ["Our DFT code, r²SCAN+rVV10 single point with Bader charges (9 atoms, 5×5×5 k-mesh): 50 s on 4 vCPUs (Intel Xeon)."]}}